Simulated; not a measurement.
{"formula": "Gd2Ni2In", "space_group": "Cmmm", "property": "surface energy and work function", "of": {"face": "(0 0 1)", "terminations": ["2 Gd, with Ni2In at 1.86 Å beneath it as cut", "Ni2In, with 2 Gd at 1.86 Å beneath it as cut"]}, "method": {"name": "r²SCAN on a slab", "program": "dft", "known_error": "In our r²SCAN tests on four faces of Fe and Ni, work functions were 0.25 to 1.0 eV too low, and Fe's mean surface energy matched measurement; other magnets' are untested."}, "notes": ["The slab was started in the crystal's magnetic order, and no other was tried at the face.", "The surface stress is rough: in our test on one face of a metal, it went from 0.8 to 1.9 N/m with the mesh and the thickness.", "The moments are sizes, for each element's outermost atoms, however deep those lie. Each is within a sphere whose radius is about 0.4 of its atom's shortest bond, so a change in that bond at the face changes the value by that alone.", "The cut breaks 21.6 Gd–Ni (2.84 to 2.97 Å), 14.4 Gd–In (3.33 Å) and 7.2 Gd–Gd (3.73 Å) bonds per nm², for the two new faces together.", "The slab's two sides differ, so its energy and stress are their means, and any pair of numbers is in the order of the terminations.", "The slab is bare and stoichiometric. A learned potential (PET-OMat, with Tb for Gd) chose its cut and starting positions, from which r²SCAN relaxed it, with its middle held. A reconstruction may have been missed, and no other thickness was tried.", "The remaining notes are on the crystal's structure and ground state.", "r²SCAN can choose the wrong magnetic order in a metal."], "caution": "The crystal's structure or ground state is in some doubt; see the notes after the results.", "structure": {"cell": {"a": 3.902, "b": 14.232, "c": 3.727}, "sites": [["Gd", "4i", 0, 0.1375, 0], ["Ni", "4j", 0, 0.3004, 0.5], ["In", "2c", 0.5, 0, 0.5]], "relaxed_in": "r²SCAN", "starting_structure": "a calculated one from the Materials Project", "slab": {"atoms": 30, "thickness_A": 11.2, "surface_cell": {"a": 3.9, "b": 14.23, "gamma": 90.0}}}, "values": {"mean_surface_energy_J_per_m2": 1.42, "work_function_eV": [3.02, 4.32], "mean_tensile_surface_stress_averaged_over_directions_N_per_m": 1.1, "outer_atoms_move_out_from_slab_middle_A": [{"Gd": -0.13}, {"Ni": -0.06, "In": -0.04}], "moment_within_spheres_of_topmost_atoms_μB": [{"Gd": 7.12}, {"Gd": 7.05}], "their_moment_within_spheres_in_the_crystal_μB": [{"Gd": 7.09}, {"Gd": 7.09}]}, "ground_state": {"method": "r²SCAN", "program": "dft", "energy_above_hull_meV_per_atom": 0, "magnetic_order": "antiferromagnetic"}, "notes_on_the_results": {"notes": ["Another cut of this face gives 1.47 J/m².", "The remaining notes are on the crystal's structure and ground state.", "Learned potentials relaxed some other structures of this formula and put them higher, and DFT didn't calculate them, so one may still be lower."]}, "run_times": {"this_property": ["The learned potential PET-OMat, first guess at the structure, which DFT may not use (10 atoms): 10 s on 4 vCPUs (AMD EPYC).", "The learned potential PET-OMat, screening and relaxations of candidate slabs, 3 runs (at most 96 atoms): from 38 s (1 face) to 1.7 min (12 faces) on 16 vCPUs, summing to 3.2 min.", "r²SCAN relaxation in a fixed cell (20 atoms, 50 k-points, spin-polarised, cell with vacuum, 5 steps): 6.4 min on 4 vCPUs (Intel Xeon 6975P-C).", "r²SCAN relaxation in a fixed cell, 5 runs (spin-polarised, cell with vacuum, 5 steps): from 68 s (40 atoms, 30 k-points) to 11 min (60 atoms, 15 k-points) on 16 vCPUs, summing to 24 min.", "r²SCAN single point, 9 runs (spin-polarised): from 72 s (20 atoms, 112 k-points, cell with vacuum) to 11 min (60 atoms, 32 k-points, cell with vacuum) on 16 vCPUs, summing to 36 min.", "r²SCAN single point, 2 runs (spin-polarised): 9 s (40 atoms, 56 k-points, cell with vacuum) and 11 s (20 atoms, 560 k-points) on one H100 GPU.", "Together these used 17 vCPU-hours and 20 s of an H100.", "These runs were for 6 cuts of its faces together."]}}